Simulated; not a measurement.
{"formula": "Ba2MgAs2", "space_group": "Cmc2_1", "property": "point defect", "of": {"defect": "As vacancy", "site": ["As", "4a", 0, 0.4437, 0.8031]}, "method": {"name": "DD-RSH-CAM supercell at one k-point, with the atoms held where r²SCAN+rVV10 left them after a search in PBEsol, and corrected for its size", "program": "VASP 6.6.1, with our DFT code for the band gap and the permittivities, and pydefect 0.10.1 for the correction", "known_error": "Seven anion vacancies' levels were 0.2 eV from measured ones on average."}, "notes": ["Charges from +3 to −1 were calculated, in a supercell of 50 atoms whose images lie 12.1 Å apart. There, at one mean-value k-point, away from Γ, VASP relaxed eleven defect structures with PBEsol, and then, with r²SCAN+rVV10, the best at each charge that the defect held. A relaxation stops, often at its first step in the second functional, once it is predicted to gain under 4 meV more in the first or 8 meV in the second, and that gain is counted. One that runs out of steps may have up to 50 meV left. The size correction (after Kumagai and Oba) uses a static permittivity of 15.2 to 15.7 by axis. Of two sites it is on the one that is lowest at a charge of +3, by 0.42 eV in PBEsol. Its other charges were started only there, and on another site its levels may differ.", "The remaining notes are on the crystal's structure and ground state.", "The gap in r²SCAN+rVV10 is typically 20 to 30% too narrow, by our tests."], "caution": "Some of these results are doubtful; see the notes after them.", "values": {"host_band_gap_eV": 1.6, "stable_charges": [3, 2, 1, 0], "transition_levels": [{"charges": "+3/+2", "above_valence_band_eV": 0.14, "below_conduction_band_eV": 1.45}, {"charges": "+2/+1", "above_valence_band_eV": 0.8, "below_conduction_band_eV": 0.8}, {"charges": "+1/0", "above_valence_band_eV": null, "below_conduction_band_eV": null}]}, "structure": {"cell": {"a": 4.58, "b": 17.3, "c": 8.138}, "sites": [["Ba", "4a", 0, 0.0422, 0], ["Ba", "4a", 0, 0.2037, 0.3275], ["Mg", "4a", 0, 0.4072, 0.1411], ["As", "4a", 0, 0.168, 0.7135], ["As", "4a", 0, 0.4437, 0.8031]], "relaxed_in": "r²SCAN+rVV10", "starting_structure": "a calculated one from the Open Quantum Materials Database"}, "ground_state": {"method": "r²SCAN+rVV10", "program": "our DFT code", "energy_above_hull_meV_per_atom": 0, "magnetic_order": "none"}, "notes_on_the_results": {"notes": ["VASP then ran DD-RSH-CAM on five of the defect's structures and on the perfect cell, with the atoms held. Those are the states that were stable in r²SCAN or might become so, and the hybrid hasn't tested any other charge. The valence-band top is the perfect cell's highest level, moved by r²SCAN's step from its k-point to the true top, and the gap of 1.6 eV is DD-RSH-CAM's by our DFT code. DD-RSH-CAM's share of exact exchange falls from 100% at short range to 12% at long range, which is the inverse of the crystal's electronic permittivity, and is half way between at 0.4 Å.", "A carrier is widely spread in the hybrid. In so small a cell its exchange with itself and the size correction then make its level too deep, so that isn't settled.", "As the Fermi level rises through the gap, the defect's charge goes from +3 to +2, then +1, then 0. (+3/+2) lies 0.14 eV above the valence-band top and 1.45 eV below the conduction-band bottom. (+2/+1) lies 0.80 eV above the valence-band top and 0.80 eV below the conduction-band bottom. (+1/0) isn't settled, and came out 1.51 eV above the valence-band top and 0.09 eV below the conduction-band bottom. No negative state was found to be stable in the gap (though the crossing (0/−1) lies only 0.27 eV inside the conduction band).", "Counting from the valence-band top, the study from r²SCAN+rVV10's energies, in HSE06's gap of 1.5 eV, has (+2/+1) at 0.70 eV; (+1/0) shallow, about 0.024 eV from the conduction-band bottom by a hydrogen-like model. That puts (+2/+1) 0.76 eV below HSE06's conduction-band bottom.", "At a charge of +3, its 2 nearest Mg (at first 2.82 to 2.90 Å away) move about 0.55 Å outwards, and its 6 nearest Ba (at first 3.27 to 3.43 Å away) move about 0.1 Å outwards. At a charge of +2, with one unpaired electron and 59% of the atoms' spin on six Ba, its 2 nearest Mg (at first 2.82 to 2.90 Å away) move about 0.4 Å outwards, and its 6 nearest Ba (at first 3.27 to 3.43 Å away) move about 0.05 Å outwards. At a charge of +1, its 2 nearest Mg (at first 2.82 to 2.90 Å away) move about 0.2 Å outwards, and its 6 nearest Ba (at first 3.27 to 3.43 Å away) move by under 0.05 Å on average. At a charge of 0, with one unpaired electron and 55% of the atoms' spin on two Mg and three Ba, its 2 nearest Mg (at first 2.82 to 2.90 Å away) move about 0.15 Å outwards, and its 6 nearest Ba (at first 3.27 to 3.43 Å away) move by up to 0.1 Å outwards and 0.1 Å inwards.", "At a charge of 0 a carrier has a wide orbital, which in so small a cell gains up to 0.20 eV too much by exchange with itself, so it may be bound that much less.", "That near the valence-band top, and at so high a charge, (+3/+2) may not lie in the gap at all, given the error of the correction for the cell's size.", "Another form of this crystal is 2 meV per atom lower, so this one may be unstable to a distortion that this supercell can't hold."]}, "run_times": {"this_property": ["Our DFT code, r²SCAN DFPT permittivity and Born charges with their ground state (10 atoms, 80 k-points, further k-points of its own for the field's response): 56 s on 16 vCPUs (AMD EPYC).", "Our DFT code, RPA@r²SCAN dielectric matrix at one q-point with its ground state (10 atoms, 3 k-points, 1,345 empty bands, 150 eV screening cutoff): 66 s on 16 vCPUs (Intel Xeon).", "Our DFT code, DD-RSH-CAM single point (10 atoms, 48 k-points): 1.8 min on 16 vCPUs (Intel Xeon).", "Our DFT code, DD-RSH-CAM's screened stand-in single point with band energies (10 atoms, 48 k-points, bands at 2 k-points): 2.9 min on 16 vCPUs (Intel Xeon).", "Our DFT code, r²SCAN single point, 2 runs (10 atoms): 12 s (36 k-points) and 25 s (144 k-points) on 4 vCPUs (AMD EPYC).", "Our DFT code, r²SCAN single point with band energies, 2 runs (10 atoms, 36 k-points): 18 s (bands at 17 k-points) and 36 s (bands at 62 k-points) on 4 vCPUs (AMD EPYC).", "Our DFT code, HSE06 single point with band energies (10 atoms, 48 k-points, bands at 2 k-points): 2.8 min on 16 vCPUs (AMD EPYC).", "Our DFT code, r²SCAN single point with band energies (10 atoms, 80 k-points, bands at 4 k-points): 18 s on 4 vCPUs (AMD EPYC).", "Our DFT code, r²SCAN DFPT Γ-point phonons, permittivity and Born charges with their ground state (10 atoms, 80 k-points, further k-points of its own for the field's response): 79 s on 16 vCPUs (AMD EPYC).", "pydefect, finite-size charge corrections, 17 runs: 2 to 3 s each on 4 vCPUs (AMD EPYC), summing to 45 s.", "Its runs, timed or not, include those on the perfect crystal, and the semilocal search for the defect's structures."]}}